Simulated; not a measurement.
{"formula": "Na3UO4", "space_group": "P2/c", "property": "magnetic ground state among collinear orders", "method": {"name": "r²SCAN+U (U = 1 eV on uranium)", "program": "dft", "known_error": "On oxides and halides of Ce and uranium we have tested it on only two measured magnets, which are too few to give its error."}, "notes": ["The moments are spins alone, and a site's is that within a sphere whose radius is about 0.4 of its atom's shortest bond.", "A label such as O1 counts that element's sites, in the structure's order.", "The values with spin–orbit coupling rest on a further run, with no atom moved and the spins started along c. All the others leave it out. A small change in an actinide's spin doesn't show that the coupling matters little.", "The moments on uranium are the spins alone, without the orbital moment, which opposes the spin and is usually as large or larger. The real moments on uranium, and their order, may be quite different, or they may vanish.", "In our tests on UO₂, CeO₂ and CeF₃, the gap in r²SCAN+U was about 1 to 3 eV too narrow (against the measured gaps in Chen and Kaltsoyannis, J. Phys. Chem. C 126, 11426, 2022; Lukens et al., Chemical Science, 2023; and Itoh et al., Journal of Luminescence, 2009).", "With spin–orbit coupling a gap in r²SCAN+U is usually too narrow, so it needn't be nearer the real one than the gap without."], "caution": "Some of these results are doubtful; see the notes after them.", "structure": {"cell": {"a": 5.836, "b": 6.75, "c": 5.906, "beta": 110.49}, "sites": [["Na", "2e", 0, 0.0957, 0.25], ["Na", "2e", 0, 0.6327, 0.25], ["Na", "2f", 0.5, 0.8771, 0.25], ["U", "2f", 0.5, 0.3605, 0.25], ["O", "4g", 0.2689, 0.15, 0.0332], ["O", "4g", 0.2924, 0.4026, 0.5049]], "relaxed_in": "r²SCAN+U (U = 1 eV on uranium)", "starting_structure": "a calculated one from the Alexandria database"}, "values": {"magnetic_order": "antiferromagnetic", "kind_of_order_is_decided_in_this_method": true, "net_moment_μB_per_formula_unit": 0.0, "site_moments_μB": {"U": [0.87, -0.87], "O1": [0.04, -0.04]}, "with_spin_orbit": {"sizes_of_spin_moments_μB": {"U": 0.81}}, "without_it_on_the_same_k_points": {"sizes_of_spin_moments_μB": {"U": 0.87}}, "list_of_orders": [{"order": "spins opposed in all of the U–U pairs at 3.50 Å, none at 5.69 Å, all at 5.84 Å, none at 5.85 Å and all at 6.75 Å", "energy_meV_per_magnetic_atom": -4.6}, {"order": "spins opposed in all of the U–U pairs at 3.50 Å, none at 5.69 Å, none at 5.84 Å, all at 5.85 Å and all at 6.75 Å", "energy_meV_per_magnetic_atom": -4.6}, {"order": "the ground state's order (spins opposed in all of the U–U pairs at 3.50 Å, all at 5.69 Å, none at 5.84 Å, all at 5.85 Å and none at 6.75 Å)", "energy_meV_per_magnetic_atom": -4.5}, {"order": "spins opposed in all of the U–U pairs at 3.50 Å, all at 5.69 Å, all at 5.84 Å, none at 5.85 Å and none at 6.75 Å", "energy_meV_per_magnetic_atom": -4.4}, {"order": "parallel spins", "energy_meV_per_magnetic_atom": 0}]}, "ground_state": {"method": "r²SCAN+U", "program": "dft", "energy_above_hull_meV_per_atom": 6}, "notes_on_the_results": {"notes": ["By their coarse meshes of k-points, the list's energies can be several meV off.", "The crystal lies 6 meV per atom above another structure of this formula, one built by analogy with a form of Na₃NpO₄, in space group Fmmm.", "Spins are opposed in all of the U–U pairs at 3.50 Å. The spins form alternating (001) layers, 2.8 Å apart.", "This is the lowest state found from 13 collinear starts. The list's distances and energies, per U, are from rougher runs with fewer k-points, on the structure relaxed from parallel spins. With the full k-points, and relaxed only where that promised a gain, this state lies 4.5 meV per U below parallel spins. Relaxing this order promised next to no gain, so its structure is the one to which the parallel start relaxed. The order that is lowest in the list has no final run to set against this one, so the pattern of the opposed spins is in doubt. The list leaves out further states, from −2.2 up.", "The electrons with a U may settle in several states, and this is the lowest that a search found in this cell."]}}